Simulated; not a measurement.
{"formula": "Ba2GaRuO6", "space_group": "Fm-3m", "property": "effective masses", "method": {"name": "r²SCAN without spin–orbit coupling or phonons, as the bare bands' conductivity masses, averaged over each edge's carriers at 300 K", "program": "The DFT code and BoltzTraP2 26.3.1", "known_error": "We have no test on magnets, whose masses depend strongly on the functional."}, "notes": ["The distance to the next band is the least at one k-point, among the states within 0.1 eV of the edge.", "The masses are averaged over magnetic domains.", "The moments are held in their order, which a real crystal may have lost at 300 K. Another order, even of nearly the same energy, can halve or double a heavy mass.", "The remaining notes are on the crystal's structure and ground state.", "r²SCAN can choose the wrong magnetic order, or give one to a crystal that really has none."], "caution": "Some of these results are doubtful; see the notes after them.", "values": {"electron_mass_mₑ": 1.6, "electron_density_of_states_mass_mₑ": 2.0, "effective_density_of_conduction_states_at_300_K_per_cm3": 7.1e+19, "distance_to_the_next_conduction_band_of_its_spin_eV": 0.36, "hole_mass_mₑ": 2.6, "hole_density_of_states_mass_mₑ": 3.2, "effective_density_of_valence_states_at_300_K_per_cm3": 1.4e+20, "distance_to_the_next_valence_band_of_its_spin_eV": 0.3}, "structure": {"cell": {"a": 7.984}, "sites": [["Ba", "8c", 0.25, 0.25, 0.25], ["Ga", "4a", 0, 0, 0], ["Ru", "4b", 0.5, 0.5, 0.5], ["O", "24e", 0.2524, 0, 0]], "relaxed_in": "r²SCAN", "starting_structure": "a calculated one from the Alexandria database"}, "ground_state": {"method": "r²SCAN", "program": "dft", "energy_above_hull_meV_per_atom": 8, "magnetic_order": "antiferromagnetic"}, "notes_on_the_results": {"notes": ["The gap of these bands, 0.97 eV, is well under HSE06's, 2.24, so their edges may be other states than the real ones, or have other shapes.", "The magnetic cell is twice as large as the crystal's primitive cell. That folds the bands, so the next band can be the same one, brought from another wavevector.", "The remaining notes are on the crystal's structure and ground state.", "Without a U, the gap in r²SCAN of a compound with moments on an open d shell can be several times too narrow.", "The ground state leaves out spin–orbit coupling, which is strong on Ru, and can change or remove the moments, and with them the order and any gap."]}, "run_times": {"this_property": ["r²SCAN single point with band energies, 3 runs (20 atoms, 150 k-points, spin-polarised): from 22 s (bands at 32 k-points) to 30 s (bands at 181 k-points) on 16 vCPUs (AMD EPYC), summing to 81 s.", "BoltzTraP2, band interpolation and Boltzmann transport (20 atoms, 12 bands, 404 irreducible k-points): 7 s on 4 vCPUs (Intel Xeon).", "r²SCAN single point with band energies, 2 runs (20 atoms, 150 k-points, bands at 320 k-points, spin-polarised): 42 to 48 s each on 16 vCPUs (AMD EPYC).", "Together these used 46 vCPU-minutes."]}}